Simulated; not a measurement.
{"formula": "BaIr5Si3", "space_group": "Cmcm", "property": "orbital make-up of the electronic states", "method": {"name": "r²SCAN, with Löwdin's projections of the states", "program": "our DFT code", "known_error": "In our tests on 61 crystals, our DFT code and VASP agreed within 0.05 eV on a centre and 1 point on a share nine times in ten, but another choice of orbitals often changes a share by 10 to 60% of itself, and typically moves a centre by 0.1 eV, or by 0.3 for an early metal's d and 0.7 for a metal's p."}, "notes": ["Our DFT code projects the states on free atoms' orbitals, made orthogonal by Löwdin's method, and our own script averages over energy, so counts and shares are approximate.", "A shell's centre is the mean energy of the middle 80% of its filled states, over all its element's atoms, and its marks are the means around their 10% and 90% points. Its count includes its share of the bonds, so a formally empty shell has one too.", "Energies are from the Fermi level, and states are counted down to −12 eV, or −17 for Ba 5p and Si 3p. A shell may have gaps between its marks, so its centre is a mean and needn't be a level. Weight in a distant band can pull a mark far out, and the centre too.", "Densities of states are of both spins, and are converged to about 5%, except beside narrow peaks and in dips. Those at the Fermi level are averaged over about 0.1 eV, so beside a steep edge they take in its tail.", "The rest of the states lies in shells that aren't named, such as most elements' outer s, or in no orbital, as between the atoms. Most metals' empty p shells aren't projected on, so their neighbours' counts and shares take in part of that weight.", "The empty d shell of Ba is projected on for the shares, and not for the counts.", "The d shell of Ba is wide enough to take in part of the neighbours' states, so its weight at the Fermi level can be too high.", "These states are calculated without spin–orbit coupling, which would split Ba 5p and Ir 5d."], "structure": {"cell": {"a": 3.948, "b": 12.55, "c": 12.405}, "sites": [["Ba", "4c", 0, 0.161, 0.25], ["Ir", "4a", 0, 0, 0], ["Ir", "8f", 0, 0.2015, 0.5665], ["Ir", "8f", 0, 0.4449, 0.1464], ["Si", "4c", 0, 0.8822, 0.25], ["Si", "8f", 0, 0.3845, 0.5358]], "relaxed_in": "r²SCAN", "starting_structure": "a calculated one from the Alexandria database"}, "values": {"filled_shells": {"Ba 5p": {"electrons_per_atom": 6.0, "centre_eV": -12.77, "lower_mark_eV": -13.1, "upper_mark_eV": -10.9}, "Ir 5d": {"electrons_per_atom": 8.1, "centre_eV": -3.15, "lower_mark_eV": -6.1, "upper_mark_eV": -0.9}, "Si 3p": {"electrons_per_atom": 2.9, "centre_eV": -4.32, "lower_mark_eV": -7.6, "upper_mark_eV": -1.0}}, "states_at_the_fermi_level_per_eV_per_atom": 0.59, "mean_states_per_eV_per_atom_in_ranges_from_the_fermi_level": {"−1.5 to 0 eV": 0.87, "−0.3 to 0 eV": 0.58, "0 to 0.3 eV": 0.49, "0 to 1.5 eV": 0.4}, "shares_at_the_fermi_level_percent": {"Ir 5d": 66, "Si 3p": 15, "Ba 5d": 7, "the rest": 12}, "states_at_the_fermi_level_per_eV_per_atom_of_its_element": {"Ba 5d": 0.36, "Ir 5d": 0.69, "Si 3p": 0.27}}, "ground_state": {"method": "r²SCAN", "program": "our DFT code", "energy_above_hull_meV_per_atom": 87, "magnetic_order": "none"}, "notes_on_the_results": {"notes": ["Within 1.5 eV of the Fermi level the density of states, per eV and atom and averaged over about 0.1 eV, is highest (1.25) at −1.25 eV. Within 1.5 eV of the Fermi level it is lowest (0.26) at +1.45 eV."]}, "run_times": {"this_property": ["Our DFT code, r²SCAN single point with density of states, 2 runs (18 atoms, 300 k-points, 1,734-point k-mesh for the density of states): 2.4 to 2.5 min each on 16 vCPUs (Intel Xeon).", "Of these, the runs added for the analysis of the shells (methods run: r²SCAN) used 39 vCPU-minutes.", "Of these, the runs added for the analysis of the Fermi level (methods run: r²SCAN) used 38 vCPU-minutes.", "A calculation may also rest on runs that weren't added for it."]}}